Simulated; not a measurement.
{"formula": "Na3MoO4F", "space_group": "Pnma", "property": "effective masses", "method": {"name": "r²SCAN without spin–orbit coupling or phonons, as the bare bands' conductivity masses, averaged over each edge's carriers at 300 K", "program": "The DFT code and BoltzTraP2 26.3.1"}, "notes": ["A carrier's mass is the harmonic mean over directions.", "The distance to the next band is the least at one k-point, among the states within 0.1 eV of the edge.", "Values are capped at 50 mₑ. A heavier mass is only rough, and the interpolation's noise can make it far too light.", "Coordinates of k are in the reciprocal axes of the conventional cell.", "The remaining notes are on the crystal's structure and ground state.", "In a wide-gap oxide of Ti, V, Nb, Ta, Mo or W, the gap in r²SCAN is typically 0 to 15% below the measured edge of absorption, by our tests."], "caution": "Some of these results are doubtful; see the notes after them.", "values": {"electron_mass_mₑ": 7.4, "electron_masses_by_direction_mₑ": {"along a": 3.8, "along b": 7.0, "along c": "over 50"}, "electron_density_of_states_mass_mₑ": 13, "effective_density_of_conduction_states_at_300_K_per_cm3": 1.2e+21, "conduction_bottom_at": "zone-boundary point k = (0.5, 0, 0)", "distance_to_the_next_conduction_band_eV": 0.0, "hole_mass_mₑ": 5.4, "hole_masses_by_direction_mₑ": {"along a": 1.9, "along c": 45, "along b": "over 50"}, "hole_density_of_states_mass_mₑ": 9.1, "effective_density_of_valence_states_at_300_K_per_cm3": 6.8e+20, "valence_top_at": "Γ", "distance_to_the_next_valence_band_eV": 0.0}, "structure": {"cell": {"a": 5.544, "b": 7.48, "c": 12.807}, "sites": [["Na", "4c", 0.2259, 0.25, 0.1074], ["Na", "8d", 0.2251, 0.54, 0.8204], ["Mo", "4c", 0.2087, 0.25, 0.5844], ["O", "4c", 0.3228, 0.25, 0.4558], ["O", "4c", 0.3883, 0.25, 0.9201], ["O", "8d", 0.189, 0.5573, 0.1508], ["F", "4c", 0.0044, 0.25, 0.268]], "relaxed_in": "r²SCAN", "starting_structure": "a calculated one from the Materials Project"}, "ground_state": {"method": "r²SCAN", "program": "dft", "energy_above_hull_meV_per_atom": 15, "magnetic_order": "none"}, "notes_on_the_results": {"notes": ["Electrons, whose edge lies at the zone-boundary point k = (0.5, 0, 0): 3.81 mₑ along a, 7.00 along b and 540 along c, with a harmonic mean of 7.37. Their density-of-states mass, with all bands and valleys, is 13.4 mₑ. Two bands meet at the edge, to within 5 meV.", "Holes, whose edge lies at Γ: 1.91 mₑ along a, 45.2 along c and 74 along b, with a harmonic mean of 5.37. Their density-of-states mass, with all bands and valleys, is 9.05 mₑ. At the edge's own wavevector, the next band lies 0.04 eV lower. Among the states within 0.1 eV of the edge, that vertical distance falls to zero.", "HSE06 puts the valence top near k = (0.5, 0.44, 0), so the holes' masses may differ from these."], "on_the_method": {"known_error": "We have no test on bands as narrow as its electrons' and holes', whose masses depend strongly on the functional, and whose real carriers often hop as small polarons."}}, "run_times": {"this_property": ["r²SCAN single point with band energies, 5 runs (36 atoms, 16 k-points): from 14 s (bands at 28 k-points) to 79 s (bands at 320 k-points) on 16 vCPUs (AMD EPYC), summing to 3.6 min.", "r²SCAN single point with band energies (36 atoms, 16 k-points, bands at 1 k-point): 16 s on 4 vCPUs (AMD EPYC).", "BoltzTraP2, band interpolation and Boltzmann transport (36 atoms, 25 bands, 195 irreducible k-points): 8 s on 4 vCPUs (Intel Xeon).", "Together these used 59 vCPU-minutes."]}}